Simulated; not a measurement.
{"formula": "Y2Ti4Ga3N3", "space_group": "C2/c", "property": "relaxed structure and formation energy", "method": {"name": "r²SCAN", "program": "dft", "known_error": "On compounds other than oxides and halides in our tests, it missed measured formation enthalpies by 0.06 eV per atom and volumes by 1.6% on average. Its competing phases and elements may have used any of our builds. Put on one zero, their energies agreed within 0.13 meV per atom in nine of ten, but about one magnetic run in fifty ended in another state."}, "notes": ["A learned potential took the relaxation's first steps, and DFT finished it. No distortion of lower symmetry was looked for, except any that an order of spins or orbitals brings, so the crystal may be unstable against one.", "The hull is built from a list of measured and predicted phases of these elements, in the same method. Most of those were relaxed by a learned potential and then loosely by DFT, which in a few left the potential's cell as it was.", "In our tests the cohesive energies of 22 transition metals missed by 0.4 eV per atom on average, and a compound carries its elements' errors in proportion.", "The states at the Fermi level are averaged over about 0.1 eV.", "A label such as Ti1 counts that element's sites, in the structure's order.", "Our list of phases has no other structure of this formula, so none was compared."], "structure": {"cell": {"a": 9.457, "b": 5.456, "c": 13.835, "beta": 103.2}, "sites": [["Y", "8f", 0.0425, 0.0809, 0.886], ["Ti", "8f", 0.1089, 0.4083, 0.0771], ["Ti", "8f", 0.2285, 0.4204, 0.4229], ["Ga", "4e", 0, 0.4332, 0.25], ["Ga", "8f", 0.2427, 0.1586, 0.2509], ["N", "4c", 0.25, 0.25, 0], ["N", "8f", 0.0865, 0.2596, 0.4998]], "relaxed_in": "r²SCAN", "before_relaxation": {"source": "a calculated one from the Open Quantum Materials Database", "space_group": "C2/c", "cell": {"a": 9.486, "b": 5.473, "c": 13.859, "beta": 103.34}, "sites": [["Y", "8f", 0.042, 0.0813, 0.8858], ["Ti", "8f", 0.1093, 0.4081, 0.0771], ["Ti", "8f", 0.2282, 0.4204, 0.4229], ["Ga", "4e", 0, 0.4311, 0.25], ["Ga", "8f", 0.2424, 0.1561, 0.2511], ["N", "4c", 0.25, 0.25, 0], ["N", "8f", 0.0859, 0.2581, 0.4999]]}}, "values": {"formation_energy_eV_per_atom": -1.341, "energy_above_hull_meV_per_atom": 18, "cohesive_energy_eV_per_atom": 5.5, "band_gap_eV": 0.0, "states_at_fermi_level_per_eV_per_atom": 0.48, "unenhanced_sommerfeld_coefficient_mJ_per_K2_per_mol_of_atoms": 1.13, "density_g_per_cm3": 5.93, "volume_Å3_per_atom": 14.48, "magnetic_order": "none", "dimensions_of_bonding": 3, "is_polar": false, "nearest_neighbours_Å": {"Ti–N": 2.07, "Y–N": 2.4, "Ga–Ga": 2.73}, "neighbours": {"Y": "3 N (1 at 2.40 and 2 at 2.41 Å), 8 Ti at 3.13 to 3.23 Å, 6 Ga at 3.20 to 3.39 Å and 2 Y at 3.54 and 3.66 Å", "Ti1 and Ti2": "3 N at 2.07 to 2.09 Å, 5 Ti at 2.79 to 3.19 Å, 3 Ga at 2.80 to 2.84 Å and 4 Y at 3.13 to 3.23 Å", "Ga1 and Ga2": "4 Ga at 2.73 to 2.74 Å, 4 Ti at 2.80 to 2.84 Å and 4 Y at 3.20 to 3.39 Å", "N1 and N2": "4 Ti at 2.07 to 2.09 Å and 2 Y at 2.40 to 2.41 Å [NTi₄Y₂ octahedron, angles 84 to 100°]"}, "lowest_mixture_of_other_formulas": [{"formula": "Ti6N5", "space_group": "C2/m", "share_of_atoms": 0.509, "formation_energy_eV_per_atom": -1.854, "structure_is_from": "Alexandria"}, {"formula": "YGa", "space_group": "Cmcm", "share_of_atoms": 0.204, "formation_energy_eV_per_atom": -0.764, "structure_is_from": "the Materials Project"}, {"formula": "YGa2", "space_group": "P6/mmm", "share_of_atoms": 0.194, "formation_energy_eV_per_atom": -0.773, "structure_is_from": "the Materials Project"}, {"formula": "Ti3GaN", "space_group": "Cmcm", "share_of_atoms": 0.093, "formation_energy_eV_per_atom": -1.175, "structure_is_from": "OQMD"}], "energy_above_that_mixture_meV_per_atom": 18}, "notes_on_the_results": {"notes": ["Through its 3 N, Y shares edges with 1 Y and 2 Ti, and corners with 1 Y (Y–N–Y 180°) and 8 Ti. Through its 3 N, each Ti shares edges with 1 Y and 2 Ti, and corners with 4 Y and 5 Ti (Ti–N–Ti 95 to 180°). That count leaves out Ga.", "The formation energy is relative to hcp Y (ferromagnetic in r²SCAN, unlike the real metal; the moments lower that metal by about 40 meV per Y atom), ω-Ti (lower in r²SCAN than its usual form), α-Ga and N₂ molecules.", "No lower state came from starting with parallel or opposed spins."]}, "run_times": {"relaxation_and_ground_state": ["The learned potential PET-MAD, first guess at the structure, which DFT may not use (24 atoms): 9 s on 4 vCPUs (AMD EPYC).", "r²SCAN single point (24 atoms, 30 k-points, spin-polarised): 72 s on 4 vCPUs (AMD EPYC).", "r²SCAN single point, 12 runs: from 10 s (24 atoms, 120 k-points, light settings) to 2.2 min (48 atoms, 60 k-points, spin-polarised, light settings) on 16 vCPUs (AMD EPYC), summing to 7.5 min.", "r²SCAN relaxation (24 atoms, 120 k-points, 5 steps): 24 s on 16 vCPUs (AMD EPYC).", "r²SCAN single point with band energies (24 atoms, 147 k-points, bands at 164 k-points): 37 s on 16 vCPUs (AMD EPYC).", "Together these used 2.4 vCPU-hours."]}}